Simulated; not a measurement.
{"fragment": "cyclo[CH(O)CHCHCHCHCH]", "formula": "C6H6O", "face": "Ru(10-11)", "about": "Part of a network of reactions for the thermal atomic layer deposition of Ru on itself. The slab was cut from the crystal at rev-vdW-DF2's lattice (a = 2.711, c = 4.276 Å), and is 6.5 Å thick, with its lowest 50% of atoms held. In rev-vdW-DF2 its surface energy is 10% above that of the lowest face that was tried, (0001). In rev-vdW-DF2's tests of this slab with Cl, CO and an adatom, a finer k-mesh than the energies' moved an energy of adsorption by up to 0.02 eV (1.0%), a wider cell (where the site was the same) by 0.008 eV (0.4%), and more held layers by 0.09 eV (4.8%), where the percentages are of those energies' mean size.", "method": "Plane-wave PAW DFT. rev-vdW-DF2 made the structures and vibrations, from starts that learned potentials proposed, and r²SCAN+rVV10, optB88-vdW and RPBE are single points on those structures. optB88-vdW is close kin to rev-vdW-DF2, so their agreement shows little, and RPBE has no dispersion, so it binds large fragments too weakly. A star marks what is adsorbed. Each fragment is alone in its cell on a clean face, where a film that grows is crowded and rough. Energies are electronic, with no zero-point energy unless they say so. The slab is Ru56, with its lowest 28 atoms held, in a cell of 0.93 nm² by 22.5 Å, with a dipole correction. Its k-mesh is 2×2 shifted for structures and 3×3 for energies, which are extrapolated from a Gaussian smearing of 0.2 eV. Each energy had a search for lower electronic states. rev-vdW-DF2's also tested for a magnet, and the other methods have spin only where it found one. Free molecules and solids were relaxed in rev-vdW-DF2 too, in cells and meshes of their own, and each method has one cutoff for them and the slab. Atoms count as bonded within 1.22 times the sum of their covalent radii plus 0.1 Å, and hollows of different stacking aren't told apart. Wavenumbers are with the slab held still, so by the reduced mass the stretch of a bond to one of its atoms is too low, by up to about half where that atom is much the lighter.", "search": "The learned potential PET-MAD relaxed 112 starts, which were made by docking it at random sites. It then tried 96 changes to the lowest. Another learned potential relaxed 144 more starts. DFT relaxed 5 of the proposed structures.", "known_errors": ["Against 9 binding energies of H, O and small molecules on Ru, Rh and Ir, derived from measurements, the mean absolute error was 0.33 eV (29% of the mean size) in rev-vdW-DF2, 0.49 (43%) in r²SCAN+rVV10, 0.33 (29%) in optB88-vdW and 0.29 (25%) in RPBE. In rev-vdW-DF2, all of them were too strong. RPBE's error is mostly that of NH₃ and two alkanes, which it binds too weakly or not at all. In rev-vdW-DF2, 7 differences between them of over 0.2 eV (0.61 on average) were 25% off, and 100% had the right sign. So rev-vdW-DF2 missed our pass mark (0.2 eV and 25%, with differences under 50% off and 85% right in sign). Trends between faces are barely tested. No measured case had a halogen, a precursor or a large ligand, or was on Mo or a compound.", "A random 75 early fragments were searched again, about three times as hard and from another seed. In rev-vdW-DF2 that found a state over 0.1 eV lower (3% of a mean formation energy) in 6 of them, by at most 0.8 eV. The larger ones among them had had about 50 to 65 starts on PET-MAD, where later ones have 112."], "first_starts_that_became_something_else_on_PET-MAD": {"cyclo[C(O)CHCHCHCHCH]* + H*": 16, "CHCHCHCHCHCHO*": 8, "cyclo[CCHCH(O)CHCHCH]* + H*": 7, "cyclo[CCH(O)CHCHCHCH]* + H*": 3, "others": 14}, "formation_energy_eV": {"reaction": "H2O(g) + 6 CH4(g) → cyclo[CH(O)CHCHCHCHCH]* + 10 H2(g)", "rev-vdW-DF2": 4.13, "r²SCAN+rVV10": 4.65, "optB88-vdW": 4.22, "RPBE": 7.0, "range": "2.87 eV, 57% of their mean size (0.52 eV without RPBE)", "signs": "agree"}, "in_rev-vdW-DF2": {"bonded": "O to 2 Ru; C to 1 Ru (×5)", "bonds_to_the_slab_Å": {"O1–Ru(s)": [2.09, 2.1], "C4–Ru(s)": [2.15], "C6–Ru(s)": [2.51], "C8–Ru(s)": [2.13], "C10–Ru(s)": [2.5], "C12–Ru(s)": [2.15]}, "own_bonds_Å": {"O1–C2": 1.46, "C2–C4": 1.51, "C4–C6": 1.45, "C6–C8": 1.44, "C8–C10": 1.44, "C2–C12": 1.51, "C10–C12": 1.45}, "bader_charge_e": -0.91, "bader_charges_e": {"O1": -0.96, "C2": 0.46, "C4": -0.13, "C6": -0.13, "C8": -0.12, "C10": -0.13, "C12": -0.13}, "work_function_eV": {"clean": 5.2, "with_it": 4.27}, "d_band_centre_of_the_bonded_atoms_when_clean_eV": -1.38, "largest_move_of_a_slab_atom_Å": 0.09, "wavenumbers_cm-1": "83 88 176 268 274 340 403 437 475 477 531 567 640 733 774 803 825 853 890 892 912 938 989 1061 1093 1113 1236 1250 1267 1330 1333 1374 1381 2830 2919 2920 3018 3019 3072", "poses_and_their_eV_above_it_on_the_structures_mesh": [["O to 2 Ru; C to 1 Ru (×5)", 0.0], ["O to 2 Ru; C to 2 Ru; C to 1 Ru (×4)", 0.1], ["O to 2 Ru; C to 1 Ru (×3); C to 2 Ru (×2)", 0.22], ["O to 1 Ru; C to 1 Ru (×4); C to 2 Ru", 0.3]], "structure_Å": "O1 0.00 0.00 1.59; C2 1.30 0.00 2.26; H3 1.04 0.00 3.34; C4 2.06 1.26 1.91; H5 1.60 2.18 2.28; C6 3.50 1.23 1.97; H7 4.02 2.16 2.27; C8 4.24 0.00 2.12; H9 5.21 -0.01 2.61; C10 3.50 -1.24 1.97; H11 4.01 -2.17 2.26; C12 2.06 -1.26 1.91; H13 1.59 -2.18 2.28; Ru(s) -0.35 1.39 0.07; Ru(s) -0.35 -1.41 0.07; Ru(s) 2.31 1.38 -0.23; Ru(s) 4.64 -0.01 0.03; Ru(s) 2.31 -1.39 -0.22"}, "run_times": ["a search for a fragment's poses with the learned potential PET-MAD (69 atoms): 416 s on 16 vCPUs (AMD EPYC).", "relaxations with a learned potential, and not DFT (69 atoms): 26 s on one shared H100.", "rev-vdW-DF2 relaxation of a slab, 6 runs (56 to 69 atoms): 27 to 161 s each on 16 vCPUs (AMD EPYC, Intel Xeon).", "rev-vdW-DF2 single point on a slab, with a search for lower electronic states, 3 runs (56 to 69 atoms): 19 to 219 s each on 16 vCPUs (AMD EPYC).", "r²SCAN+rVV10 single point on a slab, with a search for lower electronic states, 2 runs (56 to 69 atoms): 134 to 145 s each on 16 vCPUs (AMD EPYC).", "optB88-vdW single point on a slab, with a search for lower electronic states, 2 runs (56 to 69 atoms): 36 to 45 s each on 16 vCPUs (AMD EPYC).", "RPBE single point on a slab, with a search for lower electronic states, 2 runs (56 to 69 atoms): 65 to 94 s each on 16 vCPUs (Intel Xeon).", "rev-vdW-DF2 force constants of an adsorbate by finite differences in the DFT code, 3 runs (69 atoms): 257 to 601 s each on 16 vCPUs (AMD EPYC, Intel Xeon)."]}